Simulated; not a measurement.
{"formula": "Ni2SiP", "space_group": "Pbca", "property": "plasma frequency and Fermi velocity", "method": {"name": "r²SCAN", "program": "The DFT code and BoltzTraP2 26.3.1", "known_error": "In our tests on 28 metals, its plasma frequencies missed the measured ones by 13% in the median and were mostly too high, most of all in the magnets Fe and FeSn, at 1.7 and 2.6 times the measured."}, "notes": ["BoltzTraP2 interpolated the bands from 4508 irreducible k-points. The sums over the Fermi surface are at 300 K, without spin–orbit coupling. The plasma frequency is Drude's, unscreened. All electrons are taken to have one mean free path λ, which isn't calculated. Correlations that make electrons heavier are left out."], "structure": {"cell": {"a": 4.944, "b": 13.552, "c": 5.867}, "sites": [["Ni", "8c", 0.0128, 0.0651, 0.2003], ["Ni", "8c", 0.0139, 0.6773, 0.6964], ["Si", "8c", 0.1827, 0.0603, 0.577], ["P", "8c", 0.1818, 0.6805, 0.0589]], "relaxed_in": "r²SCAN", "starting_structure": "a calculated one from the Materials Project"}, "values": {"plasma_frequency_eV": 3.29, "rms_fermi_velocity_1e5_m_per_s": 3.73, "resistivity_times_mean_free_path_1e-16_ohm_m2": 18.9, "lowest_plasma_frequency_eV": 2.72, "highest_plasma_frequency_eV": 3.75, "resistivity_times_mean_free_path_along_best_axis_1e-16_ohm_m2": 14.7, "resistivity_times_mean_free_path_along_worst_axis_1e-16_ohm_m2": 23.6}, "ground_state": {"method": "r²SCAN", "program": "dft", "energy_above_hull_meV_per_atom": 23, "magnetic_order": "none"}, "notes_on_the_results": {"notes": ["The plasma frequency is 3.75 eV along a, 3.31 along b and 2.72 along c, with a root mean square of 3.29. On their own k-mesh, these sums have 0.36 states per eV and atom at the Fermi level.", "The resistivity times λ is 14.7 × 10⁻¹⁶ Ω m² along a, 20.6 along b and 23.6 along c, with a harmonic mean of 18.9."]}, "run_times": {"this_property": ["r²SCAN single point with band energies, 24 runs (32 atoms, 120 k-points): from 25 s (bands at 46 k-points) to 2.6 min (bands at 451 k-points) on 16 vCPUs (AMD EPYC), summing to 42 min.", "BoltzTraP2, band interpolation and Boltzmann transport, 5 runs (32 atoms, 8 bands): from 3 s (46 irreducible k-points) to 23 s (1,680 irreducible k-points) on 4 vCPUs (Intel Xeon), summing to 37 s.", "BoltzTraP2, band interpolation and Boltzmann transport (32 atoms, 8 bands, 4,508 irreducible k-points): 88 s on 32 vCPUs (AMD EPYC).", "Together these used 12 vCPU-hours."]}}